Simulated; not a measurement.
{"material": "amorphous SiO₂/largely crystalline HfO₂ with an oxide layer of 75% P and 25% Ge", "family": "dipole layers between amorphous silica and largely crystalline hafnia", "design": {"dopant": "P", "codopant": "Ge", "share": 25}, "added_cations_1e14_per_cm2": {"Ge": 1.81, "P": 5.44}, "method": "Learned potentials made this structure. NEP89 quenched the two films, and PET-MAD relaxed them, and then, with every mass set to 25 u, melted the middle of the stack at 5000 K, held it at 3200 K for 4.5 ps, cooled it to 1400 K in 9 ps and then to 100 K, and relaxed it. r²SCAN at 500 eV (PAW, Γ point, dipole correction) then relaxed it for up to 12 steps, towards 0.12 eV/Å. Atoms tagged 0 stayed where the potentials put them, and those tagged 2 moved as one body. The undoped stacks' and crystalline oxides' values were calculated beforehand in the DFT code, with the same PAW files. A threshold shift is the vacuum step of a blank, which is the same stack with a layer of HfO₂, less this stack's. In trials with P alone, no chain of bonds joined the silica to the hafnia in 3 of 16 cells. The shift of such a cell is that of two separate faces with the oxide between them, and not of a bonded gate stack.", "check_against_measurements": "This method missed its check: for six elements, differences between mean shifts were 0.32 V off, where 0.25 was allowed and predicting no change gives 0.44. That supports a large change's direction, and not its size. The other quantities are unchecked. No measured shift was compared for Ge. No measured shift was compared for P.", "limits": "There is no silicon channel, gate metal or fixed charge, and the layer was put at the interface by hand. The potentials have no explicit long-range electrostatics. PET-MAD's energies favour large dipoles more than r²SCAN's do, so it probably exaggerates differences between layers. The slab's free faces can set its gap. The melt's height is fixed by an assumed volume for each oxide, which the added thickness mostly repeats.", "note": "This is one small glass. Its step scatters from glass to glass by 0.6 to 1.2 V, depending on the layer, so only the mean of many is a prediction. A state's shares are as the DFT code divides it among the atoms, and another division would give other shares.", "zero_of_the_shifts": "The blank only adds HfO₂ to HfO₂, which should shift nothing, yet its vacuum step lies 0.26 ± 0.05 V from that of the stack with no layer, for an unknown cause. So the zero of these shifts is unsure by about that much, and those from the blank were mostly more negative than the measured ones. This layer's mean shift is negative from the blank and positive from the stack with no layer, so the calculation doesn't show which way it moves a threshold.", "threshold_shift_of_all_cells_V": {"mean": -0.185, "standard_error": 0.107, "cells": 119, "mean_from_the_stack_with_no_layer": 0.08}, "r2SCAN": {"vacuum_step_hafnia_less_silica_eV": -1.546, "slab_gap_eV": 3.888, "highest_filled_state_shares": {"O": 0.94, "Si": 0.0, "Hf": 0.01, "P": 0.04, "Ge": 0.0}, "lowest_empty_state_shares": {"O": 0.51, "Si": 0.0, "Hf": 0.3, "P": 0.01, "Ge": 0.18}, "threshold_shift_V": -0.013, "largest_force_left_eV_per_angstrom": 0.101, "dopants": {"Ge": {"effective_coordination_number": 3.96, "oxygen_bond_angstrom": 1.754, "share_of_its_oxygens_on_Si": 0.0, "share_of_its_oxygens_on_Hf": 0.75}, "P": {"effective_coordination_number": 3.84, "oxygen_bond_angstrom": 1.535, "share_of_its_oxygens_on_Si": 0.14, "share_of_its_oxygens_on_Hf": 0.55}}, "Si_O_Si_bridges": 46, "oxygens_on_one_Si": 4, "O_O_bonds": 0}, "structure_from_the_learned_potentials": {"cell_angstrom": [10.5, 10.5, 30.0], "elements": "O O Si O O O O Si Si O O Si O O O Si O O Si Si Si O O Si O O O Si O O Si Si O O O O O Si Si O O O Si Si O O Si O O Si O O O O O O O O O Si O Si Si O O O O Si Si O O Si O Hf O Hf O Hf Hf O O Hf Hf O O O O Hf O O O O O O O Hf O Hf O Hf O Hf O O Hf O O Hf O O O Hf O Hf O O O O O Hf O O O Hf O O O O Hf Hf O Hf Hf Hf O O O Hf O O O O O Hf O P P O Ge O O O P O O O O O O P O O P O P O Ge O O O O", "tags": "011101000101001110010010000011001100010010101110111010100001101011110111112211121121222211222112111112122111222222221111121112121221121222211222111111111111111111111111111", "positions_angstrom": [[2.293, 9.936, 7.196], [7.805, 0.428, 10.042], [5.179, 7.41, 12.398], [2.45, 5.763, 10.744], [10.026, 10.475, 7.401], [10.464, 5.778, 11.94], [7.614, 9.796, 6.093], [3.198, 8.731, 6.602], [0.568, 2.601, 8.669], [4.138, 1.291, 12.54], [9.346, 1.275, 5.304], [4.064, 10.4, 11.666], [1.461, 1.271, 8.677], [9.196, 4.045, 5.436], [5.959, 3.146, 12.316], [6.67, 5.965, 9.832], [8.794, 7.512, 12.643], [6.15, 9.936, 8.248], [1.002, 10.329, 8.096], [7.301, 3.648, 11.595], [3.392, 6.002, 7.478], [3.493, 7.612, 7.755], [8.027, 4.884, 12.392], [0.441, 7.893, 5.802], [5.853, 1.203, 6.286], [0.282, 7.858, 7.443], [1.754, 5.787, 7.545], [6.083, 5.442, 6.744], [8.172, 6.483, 10.321], [5.105, 0.206, 10.459], [0.398, 6.431, 8.254], [9.341, 2.633, 6.225], [6.773, 4.365, 10.189], [3.719, 3.418, 10.837], [2.081, 8.043, 5.53], [0.166, 2.857, 7.127], [4.703, 9.292, 6.12], [2.904, 4.413, 9.842], [6.062, 10.117, 6.632], [10.09, 9.16, 5.22], [3.738, 3.782, 13.459], [6.029, 2.026, 8.747], [3.791, 5.179, 14.271], [9.2, 10.286, 5.996], [0.92, 9.385, 9.4], [1.486, 3.762, 9.348], [1.027, 9.69, 10.975], [9.614, 5.577, 7.658], [10.23, 0.22, 11.269], [4.365, 2.885, 12.264], [9.773, 2.258, 9.568], [6.267, 6.156, 8.187], [4.214, 6.371, 13.213], [4.55, 5.86, 6.277], [2.478, 10.338, 11.313], [10.116, 6.56, 5.29], [7.469, 5.895, 5.97], [5.995, 3.833, 6.748], [8.076, 2.392, 7.205], [6.293, 0.543, 9.426], [4.539, 8.908, 12.23], [9.087, 5.544, 6.081], [9.074, 1.27, 10.658], [3.85, 4.76, 8.448], [1.145, 8.175, 11.671], [2.434, 5.265, 15.152], [5.657, 6.758, 10.935], [1.1, 6.629, 11.133], [6.465, 2.39, 7.23], [8.333, 2.395, 11.588], [0.302, 6.747, 9.753], [8.872, 6.112, 11.773], [8.326, 4.735, 19.078], [8.008, 0.802, 20.697], [4.606, 0.598, 22.77], [8.098, 1.86, 24.349], [2.905, 9.955, 21.073], [1.154, 6.023, 20.713], [2.484, 1.444, 17.438], [6.344, 3.011, 24.778], [9.794, 1.232, 16.559], [2.838, 8.94, 19.179], [9.844, 4.446, 23.247], [9.826, 1.967, 20.751], [4.606, 5.848, 22.765], [9.851, 0.57, 24.723], [1.095, 0.604, 22.766], [4.6, 7.108, 24.346], [0.034, 3.651, 17.05], [6.308, 10.132, 21.029], [9.854, 8.261, 24.776], [8.102, 8.576, 22.963], [4.603, 8.575, 22.958], [1.816, 7.525, 17.372], [9.968, 7.176, 20.555], [4.599, 1.86, 24.349], [5.778, 9.759, 17.04], [6.573, 3.53, 19.436], [9.893, 4.64, 21.084], [1.665, 5.345, 16.995], [4.668, 2.97, 19.957], [1.096, 1.861, 24.348], [9.057, 7.961, 17.452], [1.095, 3.328, 22.956], [1.097, 7.111, 24.343], [2.32, 7.428, 20.257], [2.758, 3.412, 18.103], [10.02, 3.468, 19.267], [6.355, 0.57, 24.721], [4.598, 3.322, 22.954], [2.848, 5.818, 24.708], [9.851, 9.698, 23.25], [8.094, 5.854, 22.766], [2.847, 4.441, 23.244], [8.096, 3.327, 22.958], [1.09, 5.851, 22.763], [6.659, 2.172, 20.958], [2.675, 4.661, 21.005], [7.632, 7.694, 19.708], [6.352, 8.22, 18.241], [5.009, 5.117, 15.425], [2.848, 8.258, 24.774], [0.916, 1.827, 18.834], [4.662, 0.924, 20.628], [2.608, 2.01, 20.894], [6.349, 5.818, 24.722], [0.865, 5.074, 18.939], [6.348, 8.26, 24.78], [9.59, 8.71, 19.4], [6.354, 9.694, 23.252], [8.106, 0.603, 22.768], [1.007, 0.737, 20.599], [8.212, 5.96, 20.662], [6.347, 4.445, 23.249], [6.54, 4.853, 20.948], [9.846, 3.012, 24.776], [2.848, 0.569, 24.717], [8.1, 7.108, 24.35], [2.847, 3.01, 24.774], [4.715, 8.286, 19.125], [9.637, 9.903, 21.079], [1.1, 8.578, 22.952], [9.845, 5.82, 24.718], [2.851, 9.694, 23.249], [2.64, 8.266, 15.009], [5.658, 0.783, 17.18], [10.484, 2.566, 15.889], [3.688, 5.742, 17.491], [3.008, 3.402, 19.863], [0.836, 9.639, 19.234], [8.28, 10.25, 18.673], [10.369, 6.224, 16.151], [5.069, 5.411, 16.953], [6.958, 1.309, 16.431], [7.928, 9.667, 13.737], [5.916, 1.194, 18.646], [6.488, 7.546, 13.459], [6.016, 6.631, 17.123], [8.473, 7.569, 15.092], [1.836, 8.571, 16.183], [9.821, 2.982, 14.664], [1.454, 2.055, 15.814], [7.888, 8.217, 13.68], [8.286, 2.331, 18.725], [9.674, 7.555, 16.11], [2.183, 9.862, 16.971], [8.356, 1.087, 17.488], [0.229, 8.683, 15.747], [5.718, 4.246, 17.689], [3.495, 0.452, 18.936], [4.415, 1.378, 16.561]]}, "structure_after_r2SCAN": {"cell_angstrom": [10.5, 10.5, 30.0], "elements": "O O Si O O O O Si Si O O Si O O O Si O O Si Si Si O O Si O O O Si O O Si Si O O O O O Si Si O O O Si Si O O Si O O Si O O O O O O O O O Si O Si Si O O O O Si Si O O Si O Hf O Hf O Hf Hf O O Hf Hf O O O O Hf O O O O O O O Hf O Hf O Hf O Hf O O Hf O O Hf O O O Hf O Hf O O O O O Hf O O O Hf O O O O Hf Hf O Hf Hf Hf O O O Hf O O O O O Hf O P P O Ge O O O P O O O O O O P O O P O P O Ge O O O O", "tags": "011101000101001110010010000011001100010010101110111010100001101011110111112211121121222211222112111112122111222222221111121112121221121222211222111111111111111111111111111", "positions_angstrom": [[2.293, 9.936, 7.196], [7.777, 0.442, 10.031], [5.034, 7.506, 12.149], [2.392, 5.779, 10.702], [10.026, 10.475, 7.401], [10.416, 5.842, 11.948], [7.614, 9.796, 6.093], [3.198, 8.731, 6.602], [0.568, 2.601, 8.669], [4.074, 1.363, 12.525], [9.346, 1.275, 5.304], [3.98, 10.509, 11.596], [1.461, 1.271, 8.677], [9.196, 4.045, 5.436], [5.908, 3.213, 12.317], [6.651, 5.984, 9.789], [8.701, 7.58, 12.556], [6.15, 9.936, 8.248], [1.002, 10.329, 8.096], [7.253, 3.696, 11.583], [3.392, 6.002, 7.478], [3.493, 7.612, 7.755], [7.947, 4.962, 12.351], [0.441, 7.893, 5.802], [5.853, 1.203, 6.286], [0.282, 7.858, 7.443], [1.754, 5.787, 7.545], [6.083, 5.442, 6.744], [8.141, 6.507, 10.273], [5.035, 0.318, 10.411], [0.398, 6.431, 8.254], [9.341, 2.633, 6.225], [6.719, 4.394, 10.173], [3.696, 3.443, 10.798], [2.081, 8.043, 5.53], [0.166, 2.857, 7.127], [4.703, 9.292, 6.12], [2.877, 4.433, 9.817], [6.062, 10.117, 6.632], [10.09, 9.16, 5.22], [3.654, 3.892, 13.374], [6.029, 2.026, 8.747], [3.572, 5.392, 13.952], [9.2, 10.286, 5.996], [0.89, 9.393, 9.397], [1.467, 3.775, 9.334], [0.976, 9.731, 10.964], [9.614, 5.577, 7.658], [10.174, 0.24, 11.273], [4.322, 2.948, 12.232], [9.77, 2.264, 9.568], [6.267, 6.156, 8.187], [3.961, 6.502, 12.832], [4.55, 5.86, 6.277], [2.395, 10.449, 11.27], [10.116, 6.56, 5.29], [7.469, 5.895, 5.97], [5.995, 3.833, 6.748], [8.076, 2.392, 7.205], [6.272, 0.555, 9.417], [4.437, 9.003, 12.069], [9.087, 5.544, 6.081], [9.029, 1.297, 10.65], [3.85, 4.76, 8.448], [1.124, 8.212, 11.644], [2.171, 5.538, 14.739], [5.579, 6.844, 10.745], [1.059, 6.664, 11.119], [6.465, 2.39, 7.23], [8.275, 2.443, 11.542], [0.255, 6.763, 9.745], [8.826, 6.156, 11.731], [7.872, 5.228, 18.551], [7.55, 1.351, 20.152], [4.148, 1.18, 22.207], [7.64, 2.442, 23.786], [2.432, 10.526, 20.51], [0.689, 6.563, 20.153], [2.022, 2.017, 16.864], [5.886, 3.593, 24.214], [9.317, 1.657, 16.092], [2.348, 9.497, 18.582], [9.386, 5.027, 22.683], [9.382, 2.524, 20.197], [4.147, 6.43, 22.201], [9.393, 1.151, 24.16], [0.637, 1.185, 22.202], [4.142, 7.689, 23.783], [-0.542, 4.101, 16.555], [5.868, 10.652, 20.445], [9.396, 8.842, 24.212], [7.643, 9.158, 22.399], [4.145, 9.156, 22.394], [1.523, 8.101, 16.826], [9.51, 7.73, 20.094], [4.141, 2.442, 23.786], [5.208, 10.328, 16.44], [6.137, 4.05, 18.964], [9.448, 5.198, 20.526], [1.386, 5.863, 16.527], [4.212, 3.493, 19.392], [0.638, 2.442, 23.784], [9.053, 8.313, 17.082], [0.637, 3.909, 22.393], [0.639, 7.693, 23.779], [1.8, 8.004, 19.661], [2.324, 4.024, 17.531], [9.564, 3.994, 18.702], [5.897, 1.151, 24.157], [4.14, 3.904, 22.391], [2.389, 6.4, 24.145], [9.393, 10.279, 22.686], [7.636, 6.435, 22.202], [2.388, 5.023, 22.68], [7.637, 3.908, 22.395], [0.632, 6.433, 22.199], [6.164, 2.676, 20.458], [2.242, 5.239, 20.433], [7.216, 8.226, 19.16], [5.894, 8.953, 17.824], [4.759, 5.652, 15.084], [2.39, 8.84, 24.211], [0.522, 2.423, 18.302], [4.189, 1.458, 20.07], [2.162, 2.586, 20.368], [5.891, 6.4, 24.159], [0.41, 5.613, 18.376], [5.89, 8.841, 24.216], [9.16, 9.235, 18.914], [5.896, 10.275, 22.688], [7.648, 1.184, 22.204], [0.576, 1.302, 20.045], [7.769, 6.495, 20.104], [5.889, 5.026, 22.685], [6.095, 5.394, 20.432], [9.388, 3.594, 24.212], [2.39, 1.15, 24.153], [7.642, 7.69, 23.787], [2.389, 3.591, 24.211], [4.26, 8.965, 18.688], [9.183, 10.486, 20.532], [0.642, 9.159, 22.389], [9.387, 6.401, 24.155], [2.393, 10.275, 22.686], [2.377, 8.795, 14.472], [5.156, 1.347, 16.617], [9.936, 3.026, 15.403], [3.34, 6.384, 17.052], [2.56, 3.958, 19.312], [0.372, 10.239, 18.662], [7.708, 10.634, 18.044], [10.157, 6.668, 15.532], [4.744, 6.063, 16.57], [6.469, 1.868, 15.89], [7.561, 9.825, 13.06], [5.43, 1.692, 18.099], [6.318, 7.583, 13.224], [5.648, 7.304, 16.735], [8.13, 8.111, 14.864], [1.531, 9.116, 15.611], [9.218, 3.397, 14.198], [0.915, 2.565, 15.281], [7.643, 8.401, 13.324], [7.811, 2.757, 18.246], [9.47, 7.996, 15.663], [1.796, 10.438, 16.371], [7.839, 1.559, 16.953], [-0.064, 9.146, 15.166], [5.337, 4.894, 17.324], [2.978, 1.034, 18.378], [3.946, 2.024, 16.021]]}, "run_times": ["melt and quench of 2 cells with the learned potential PET-MAD, 64 runs (171 atoms): 2,592 to 8,457 s each on 4 vCPUs (AMD EPYC, Intel Xeon).", "r²SCAN relaxation, 127 runs (171 atoms): 116 to 1,870 s each on 16 vCPUs (AMD EPYC, Intel Xeon).", "HSE06 single point, 4 runs (171 atoms): 499 to 594 s each on 16 vCPUs (AMD EPYC)."]}